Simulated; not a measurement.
{"formula": "CdGaPS", "space_group": "R3m", "property": "point defect", "of": {"defect": "interstitial H"}, "method": {"name": "r²SCAN supercell at one k-point, searched from several starting structures in PBEsol, corrected for its size, and set against HSE06's band edges", "program": "VASP 6.6.1, with our DFT code for the band edges and the permittivity, and pydefect 0.10.1 for the correction", "known_error": "Hydrogen's levels were 0.07 eV from measured ones on average in eight semiconductors; formation energies were 0.5 eV off for Schottky and Frenkel pairs, nearly all in halides, and a like calculation of neutral oxygen vacancies was 0.8 eV off."}, "notes": ["Charges from +1 to −1 were calculated, in a supercell of 48 atoms whose images lie 10.6 Å apart. There, at one mean-value k-point, away from Γ, VASP relaxed eleven defect structures with PBEsol, and then, with r²SCAN, the best at each charge that the defect held. A relaxation stops, often at its first step in the second functional, once it is predicted to gain under 4 meV more in the first or 8 meV in the second, and that gain is counted. One that runs out of steps may have up to 50 meV left. The size correction (after Kumagai and Oba) uses a static permittivity of 10.5 to 10.6 by axis.", "H₂ is taken as no richer than at 1000 K and 1 bar, and all else is at 0 K. Steam and hydrogen's other gaseous compounds are counted only as solids at 0 K, so in a crystal that hydrogen reduces easily the true formation energy is higher.", "Only its likeliest places were calculated, so a lower one may have been missed. Only the nearest neighbours are listed, so longer bonds may be left out.", "The remaining notes are on the crystal's structure and ground state.", "The gap in r²SCAN is typically 20 to 30% too narrow, by our tests."], "values": {"host_band_gap_eV": 2.13, "stable_charges": [1, -1], "transition_levels": [{"charges": "+1/-1", "above_valence_band_eV": 1.65, "below_conduction_band_eV": 0.48}], "formation_energy_with_fermi_level_at_valence_band_top_eV": {"+1": 0.37, "-1": 3.67}, "formation_energy_with_fermi_level_in_mid_gap_eV": 1.44, "growth_for_these_energies": {"favours_the_defect": "most", "chemical_potentials_from_elements_at_0_K_eV": {"H": -0.71}, "in_equilibrium_with": ["H₂ gas at 1000 K and 1 bar"]}}, "structure": {"cell": {"a": 3.949, "c": 19.997}, "sites": [["Cd", "3a", 0, 0, 0], ["Ga", "3a", 0, 0, 0.4949], ["P", "3a", 0, 0, 0.1261], ["S", "3a", 0, 0, 0.6112]], "relaxed_in": "r²SCAN", "starting_structure": "a calculated one, made by putting other elements into a structure from the Materials Project or the Crystallography Open Database and relaxing it with the learned potential PET-OMat"}, "ground_state": {"method": "r²SCAN", "program": "our DFT code", "energy_above_hull_meV_per_atom": 39, "magnetic_order": "none"}, "notes_on_the_results": {"notes": ["Aligned by the mean electrostatic potential, HSE06's valence-band top lies 0.29 eV below r²SCAN's, and its conduction-band bottom 0.17 eV above r²SCAN's, whose gap is 1.67 eV with the supercell's settings. Unless it is said below, a deep level stays put while those edges move, so its depth changes by that edge's shift.", "The level (+1/−1) takes more than one electron at once (negative U), and there the charge 0 lies 0.46 eV higher by a hydrogen-like estimate.", "At a charge of +1, it has 1 P at 1.44 Å, and one Cd atom has moved 0.9 Å away from it. At a charge of −1, it has 1 Ga at 1.74 Å."]}, "run_times": {"this_property": ["Our DFT code, r²SCAN single point (4 atoms, 108 k-points): 5 s on 4 vCPUs (AMD EPYC).", "Our DFT code, HSE06 single point (4 atoms, 108 k-points): 11 s on 16 vCPUs (AMD EPYC).", "Our DFT code, r²SCAN single point with band energies (4 atoms, 256 k-points, bands at 4 k-points): 8 s on 4 vCPUs (AMD EPYC).", "Our DFT code, r²SCAN DFPT Γ-point phonons, permittivity and Born charges with their ground state (4 atoms, 196 k-points, 784-point k-mesh for the density and further k-points of its own for the field's response): 95 s on 4 vCPUs (AMD EPYC).", "pydefect, finite-size charge corrections, 14 runs: 2 to 4 s each on 4 vCPUs (AMD EPYC), summing to 38 s.", "Its runs, timed or not, include those on the perfect crystal, and any on an element, but not those behind its hull of competing phases."]}}